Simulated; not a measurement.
{"title": "The binding of O–S pairs in Mo", "host": {"structure": "body-centred cubic", "space_group": "Im-3m (229)", "sites_in_the_supercell": 108, "its_shortest_side_Å": 13.4}, "method": "Plane-wave PAW DFT in VASP 6.6.1, at 0 K and with no zero-point energy, in one periodic supercell of the ideal crystal. The learned potential PET-MAD proposed starts, and r²SCAN relaxed them. PBEsol and RPBE are single points on those structures, scaled to each one's own volume, and might themselves prefer others. All three share r²SCAN's corrections for a denser k-mesh and for elastic images. Relaxations were at a fixed lattice, at 420 eV on a 2×2×2 Γ-centred mesh. The pairs' began shaken, and any symmetry that they nearly ended with was then made exact. The guests' values are from final single points at 500 eV, on a 3×3×3 Γ-centred mesh, with Gaussian smearing of 0.2 eV extrapolated to none. The denser mesh is 5×5×5 Γ-centred, with r²SCAN's density held, so VASP warns of its stress and forces, which aren't used. The potential relaxed 57 placings of the pair, and r²SCAN 3 of those: the nearest few, and the potential's lowest. So a lower form, or a bound one further apart, can have been missed. Sites are compared without the correction for images, with a replaced atom going to the bulk. No run with a guest had spin.", "definitions": "A binding energy is the total energy of the two lone guests' cells, less that of the pair's cell and the perfect one, so it's positive where they attract. It's corrected for each cell's elastic energy with its periodic images, by point dipoles in an anisotropic continuum, from r²SCAN's stresses and stiffness in all three methods. Each guest is on the site that r²SCAN found lowest for it alone, of those listed as tried, and may shift in a pair. Only the lowest place of each sort is given, and another, such as a second kind of void, can lie within 0.03 eV. The host lacks only the atoms that the guests replace. No further vacancy, antisite or third guest takes part, and nothing precipitates, though any of those may lie far lower. Spins are collinear, with no spin–orbit coupling. A relaxation volume is that by which the free crystal would swell, and a moment is that in the atom's own sphere. A guest's neighbours are the host's atoms up to 0.35 Å beyond its nearest. A lone guest's offset of under 0.1 Å from its site may only be left from a shaken start.", "lab_check": "Pairs of a substitutional and an interstitial guest missed our mark against measurements. For O with Ti, V and Ta in Nb, r²SCAN binds too weakly by 0.19, 0.14 and 0.24 eV (27, 25 and 80%), so its mean error is 37% of their mean binding, where the mark was 30%. The signs and the order are right. Those measurements (Lauf and Altstetter, Acta Metall. 27, 1979) rest on a model of trapping in alloys of a few per cent. No other host, and no interstitial but O, was checked.", "known_errors": "The cell's size is probably the largest error. Going from 108 to 256 atoms moved r²SCAN's binding energy of the closest pair by 0.004 eV (2%) for Al–Al in Cu and 0.005 (10%) for Cu–Cu in Al, but by 0.08 (48%) for Ti–O in Al, whose greatest fell by 0.06 (60%). So one of under about 0.1 eV may be the cell's, even where the methods agree. Relaxing at the coarser settings can leave 0.02 eV, which is 20% of a weak binding of 0.1 eV. In five cases, denser meshes moved r²SCAN's by up to 0.024 eV (at most 14% of a case's largest), and the other two methods', with the shared correction, by up to 0.04 (at most 42%). In two, a higher cutoff with harder datasets moved them by up to 0.008 eV (5%). Those tests moved a lone guest's relaxation volume by up to 1.3 Å³ (20%). A harder search with the same potential, from another seed, found no lower pair in 6 of 6 cases. All these tests were in Al or Cu, but for one of the self-consistent mesh in Mo. Halving the smearing moves a binding energy by 0.005 eV on average (5% of a weak one), and by up to 0.025. No second code has repeated these values.", "host's_volume_per_atom_Å³": {"r²SCAN": 15.7, "PBEsol": 15.36, "RPBE": 16.04}, "lone_guests_in_r²SCAN": {"O": {"site": "between the sites", "other_sites_tried_eV_above_it": {"off-centre in a vacancy of Mo": 0.35}, "neighbours_Å": "2 Mo at 1.94, 2 Mo at 2.22, 2 Mo at 2.28", "Bader_charge": -1.28, "relaxation_volume_Å³": 8.8, "principal_elastic_dipoles_eV": [8.1, 8.1, 28.9]}, "S": {"site": "in place of Mo", "other_sites_tried_eV_above_it": {"between the sites": 2.58}, "neighbours_Å": "4 Mo at 2.60, 4 Mo at 2.85", "off_its_site_Å": 0.2, "Bader_charge": -1.04, "relaxation_volume_Å³": -2.4, "principal_elastic_dipoles_eV": [-4.3, -4.1, -4.1]}}, "pairs": [{"distance_Å": 2.39, "binding_energy_eV": {"r²SCAN": 1.81, "PBEsol": 1.684, "RPBE": 1.702}, "of_which_the_corrections_eV": {"for_images": -0.02, "to_the_densest_mesh": -0.067}, "r²SCAN": {"shared_neighbours": 0, "change_in_relaxation_volume_Å³": 0.3, "host's_largest_move_Å": 0.22, "O": {"neighbours_Å": "1 Mo at 1.99, 4 Mo at 2.22", "Bader_charge": -1.2}, "S": {"neighbours_Å": "4 Mo at 2.34, 1 Mo at 2.35", "off_its_site_Å": 1.0, "Bader_charge": -0.97}}}, {"distance_Å": 2.79, "binding_energy_eV": {"r²SCAN": 1.266, "PBEsol": 1.14, "RPBE": 1.179}, "of_which_the_corrections_eV": {"for_images": -0.007, "to_the_densest_mesh": -0.034}, "r²SCAN": {"shared_neighbours": 0, "change_in_relaxation_volume_Å³": 1.2, "host's_largest_move_Å": 0.36, "O": {"neighbours_Å": "2 Mo at 1.95, 1 Mo at 2.09, 2 Mo at 2.23", "Bader_charge": -1.24}, "S": {"neighbours_Å": "2 Mo at 2.43, 4 Mo at 2.73", "off_its_site_Å": 0.4, "Bader_charge": -1.01}}}, {"distance_Å": 4.09, "binding_energy_eV": {"r²SCAN": 0.601, "PBEsol": 0.613, "RPBE": 0.561}, "of_which_the_corrections_eV": {"for_images": -0.025, "to_the_densest_mesh": -0.046}, "r²SCAN": {"shared_neighbours": 1, "change_in_relaxation_volume_Å³": -0.7, "host's_largest_move_Å": 0.84, "O": {"neighbours_Å": "1 Mo at 2.03, 1 Mo at 2.04, 1 Mo at 2.12, 1 Mo at 2.22, 1 Mo at 2.24", "Bader_charge": -1.25}, "S": {"neighbours_Å": "1 Mo at 2.31, 1 Mo at 2.38, 1 Mo at 2.48, 1 Mo at 2.51, 1 Mo at 2.60", "off_its_site_Å": 0.49, "Bader_charge": -1.09}}}], "greatest_binding_energy_of_these_eV": {"r²SCAN": 1.81, "PBEsol": 1.684, "RPBE": 1.702}, "the_methods'_agreement": {"the_closest_form": "attracts in r²SCAN, PBEsol and RPBE", "each_method's_lowest_form": "attracts in r²SCAN, PBEsol and RPBE", "methods_that_prefer_another_form_than_r²SCAN's_by_over_0.02_eV": "none"}, "pairing_constant": {"about": "The number of pairs over the product of the lone guests' numbers, all three counted per host atom, in a dilute solution at equilibrium. It's summed over the listed forms that bind, each by its number of orientations, and has no vibrational or magnetic entropy, so it's good only to an order of magnitude at best. It's less sure where a lone guest rattles on its site, as F does in Cu, whose 24 orientations could as well count as one. The guests may not move fast enough to reach it.", "log10_at_100_°C": {"r²SCAN": 24.0, "PBEsol": 22.3, "RPBE": 22.5}, "log10_at_400_°C": {"r²SCAN": 13.1, "PBEsol": 12.1, "RPBE": 12.3}}, "atoms_near_r²SCAN's_lowest_pair_Å": "O 0.00 0.00 0.00; S 0.00 0.00 -2.39; Mo 0.00 0.00 1.99; Mo -1.56 1.56 0.16; Mo -1.56 -1.56 0.16; Mo 1.56 -1.56 0.16; Mo 1.56 1.56 0.16; Mo 1.61 1.61 -2.95; Mo -1.61 -1.61 -2.95; Mo -1.61 1.61 -2.95; Mo 1.61 -1.61 -2.95; Mo 0.00 0.00 -4.73; Mo 0.00 3.21 -1.38; Mo 3.21 0.00 -1.38; Mo -3.21 0.00 -1.38; Mo 0.00 -3.21 -1.38", "doubts": ["Some of these results are doubtful; see the notes after them."], "notes_on_the_results": {"doubts": ["r²SCAN's binding energy is still +0.60 eV in the farthest form, so further shells, and the guests' periodic images, may matter too."]}, "run_times": ["a reference's energy against its size, by r²SCAN in VASP (1 atoms): 62 s on 32 vCPUs (AMD EPYC).", "a reference's energy against its size, by PBEsol in VASP (1 atoms): 46 s on 32 vCPUs (AMD EPYC).", "a reference's energy against its size, by RPBE in VASP (1 atoms): 48 s on 32 vCPUs (AMD EPYC).", "a relaxation by r²SCAN at the quick settings, in VASP, 12 runs (108 to 109 atoms): 2,053 to 10,764 s each on 32 vCPUs (AMD EPYC, Intel Xeon).", "the strained host, for its stiffness, by r²SCAN in VASP, 6 runs (1 atoms): 311 to 1,766 s each on 32 vCPUs (AMD EPYC).", "tests of the perfect cell for a distortion and a moment, by r²SCAN in VASP (108 atoms): 12,443 s on 32 vCPUs (AMD EPYC).", "a single point by r²SCAN at the final settings, and on a denser mesh with its density held, in VASP, 10 runs (108 to 109 atoms): 3,865 to 14,768 s each on 32 vCPUs (AMD EPYC, Intel Xeon).", "a search with the learned potential PET-MAD, 9 runs: 28 to 311 s each on 8 vCPUs (AMD EPYC, Intel Xeon).", "a single point by PBEsol at the final settings, in VASP, 6 runs (108 to 109 atoms): 833 to 3,443 s each on 32 vCPUs (AMD EPYC, Intel Xeon).", "a single point by RPBE at the final settings, in VASP, 6 runs (108 to 109 atoms): 1,198 to 3,946 s each on 32 vCPUs (AMD EPYC, Intel Xeon)."]}